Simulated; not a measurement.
{"formula": "CaMgSi", "space_group": "Pnma", "property": "point defect", "of": {"defect": "N on Si's site"}, "method": {"name": "r²SCAN supercell at one k-point, searched from several starting structures in PBEsol, corrected for its size, and set against HSE06's band edges", "program": "VASP 6.6.1, with our DFT code for the band edges and the permittivity, and pydefect 0.10.1 for the correction", "known_error": "Twenty donors' levels were 0.15 eV from measured ones on average, but the seven deeper than 0.1 eV were 0.4 off and the worst 1.4; formation energies were 0.5 eV off for Schottky and Frenkel pairs, nearly all in halides, and a like calculation of neutral oxygen vacancies was 0.8 eV off."}, "notes": ["Charges from +1 to −1 were calculated, in a supercell of 48 atoms whose images lie 11.1 Å apart. There, at one mean-value k-point, away from Γ, VASP relaxed eight defect structures with PBEsol, and then, with r²SCAN, the best at each charge that the defect held. A relaxation stops, often at its first step in the second functional, once it is predicted to gain under 4 meV more in the first or 8 meV in the second, and that gain is counted. One that runs out of steps may have up to 50 meV left. The size correction (after Kumagai and Oba) uses a static permittivity of 24 to 28 by axis, from our DFT code's perturbation theory with r²SCAN. That functional gives this crystal a direct gap of only 0.18 eV, so the permittivity is a rough one, from a coarse k-mesh that avoids the points of high symmetry.", "N₂ is taken as no richer than at 1000 K and 1 bar, and all else is at 0 K."], "caution": "Some of these results are doubtful; see the notes after them.", "structure": {"cell": {"a": 7.473, "b": 4.426, "c": 8.272}, "sites": [["Ca", "4c", 0.0189, 0.25, 0.1811], ["Mg", "4c", 0.1435, 0.25, 0.5639], ["Si", "4c", 0.271, 0.25, 0.8861]], "relaxed_in": "r²SCAN", "starting_structure": "a measured one from the Crystallography Open Database"}, "values": {"host_band_gap_eV": 0.29, "stable_charges": [1, 0], "transition_levels": [{"charges": "+1/0", "above_valence_band_eV": 0.08, "below_conduction_band_eV": 0.21}], "formation_energy_with_fermi_level_at_valence_band_top_eV": {"+1": 1.72, "0": 1.8, "-1": 2.36}, "formation_energy_with_fermi_level_in_mid_gap_eV": 1.8, "growth_for_these_energies": {"favours_the_defect": "most", "chemical_potentials_from_elements_at_0_K_eV": {"N": -2.29, "Si": -1.17}, "in_equilibrium_with": ["solid CaMg₂ from the Materials Project", "solid Ca₅Si₂N₆ from the Materials Project", "solid CaMg₃SiN₄ from the Materials Project"]}, "unpaired_electrons": {"+1": 0, "0": 1}}, "ground_state": {"method": "r²SCAN", "program": "our DFT code", "energy_above_hull_meV_per_atom": 0, "magnetic_order": "none"}, "notes_on_the_results": {"notes": ["Aligned by the mean electrostatic potential, HSE06's valence-band top lies 0.13 eV below r²SCAN's, and its conduction-band bottom 0.01 eV above r²SCAN's, whose gap is 0.16 eV with the supercell's settings. Unless it is said below, a deep level stays put while those edges move, so its depth changes by that edge's shift.", "No negative state was found to be stable in the gap (though the crossing (0/−1) lies only 0.26 eV inside the conduction band).", "At a charge of +1, it has 3 Mg at 2.09 to 2.16 Å and 2 Ca at 2.40 to 2.60 Å, where Si had 4 Mg at 2.73 to 2.83 Å and 5 Ca at 3.08 to 3.20 Å (of which 4 Ca are now 3.92 to 4.07 Å away and 1 Mg is now 4.42 Å away), and lies 1.3 Å off the site. At a charge of 0, with one unpaired electron and 36% of the atoms' spin on one N and one Mg, it has 3 Mg at 2.08 to 2.15 Å and 2 Ca at 2.38 to 2.50 Å, where Si had 4 Mg at 2.73 to 2.83 Å and 5 Ca at 3.08 to 3.20 Å (of which 4 Ca are now 3.95 to 4.13 Å away and 1 Mg is now 4.42 Å away), and lies 1.5 Å off the site.", "At a charge of −1 the extra electrons spread widely from each of the search's usual starting structures that settled in PBEsol, whose conduction band lies too low. So four distorted starting structures were relaxed again at a k-point where that band lies 0.28 eV higher. None gave a settled structure with those electrons localised in the gap. A DX centre isn't ruled out.", "At a charge of −1, where it isn't stable, the last carriers may be the band's own, which only so small a cell holds near the defect. The level (+1/0) lies inside r²SCAN's own valence band, and would leave the gap if it moved with that edge to HSE06's. The level (+1/0) lies so near the valence-band top that the charge +1 may not be stable. Only the nearest neighbours are listed, so longer bonds may be left out.", "The remaining notes are on the crystal's structure and ground state.", "Learned potentials relaxed some other structures of this formula and put them higher, and DFT didn't calculate them, so one may still be lower.", "In r²SCAN, a gap as narrow as this crystal's is often half the real one, or less."]}, "run_times": {"this_property": ["Our DFT code, r²SCAN single point (12 atoms, 45 k-points): 5 s on 4 vCPUs (AMD EPYC).", "Our DFT code, HSE06 single point with band energies, 3 runs (12 atoms, 54 k-points): from 68 s (bands at 2 k-points) to 87 s (bands at 4 k-points) on 16 vCPUs (AMD EPYC), summing to 3.8 min.", "Our DFT code, r²SCAN single point with band energies (12 atoms, 72 k-points, bands at 4 k-points): 8 s on 4 vCPUs (AMD EPYC).", "Our DFT code, r²SCAN DFPT permittivity and Born charges with their ground state (12 atoms, 45 k-points): 84 s on 16 vCPUs (AMD EPYC).", "Our DFT code, r²SCAN DFPT Γ-point phonons with their ground state (12 atoms, 45 k-points): 5.2 min on 16 vCPUs (AMD EPYC).", "pydefect, finite-size charge corrections, 8 runs: 2 to 3 s each on 4 vCPUs, summing to 19 s.", "Its runs, timed or not, include those on the perfect crystal, and any on an element, but not those behind its hull of competing phases."]}}